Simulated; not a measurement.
{"molecule": "InF3(NHMe2)", "what": "The cross section and rate for the ionisation of (dimethylamine)trifluoroindium by electrons, with its polarisability, in the gas", "formula": "C2H7F3InN", "ligands": {"NHMe2": "dimethylamine"}, "about": "Each species is calculated as one molecule in vacuum, in its lowest form found. Molecules are chosen to fill series, and some have never been made.", "series": ["The ions of MF3(NHMe2), in the gas", "The ions of In(NHMe2)X3, in the gas", "The ions of InF3L (L neutral), in the gas"], "method": {"structure": "The lowest form found of the neutral, a singlet, from starts that the learned potential OrbMol-v2 proposed. It was relaxed in ωB97X-D3(BJ), in PySCF.", "cross_section": "The binary-encounter-Bethe (BEB) model of Kim and Rudd (Phys. Rev. A 50, 3954), a formula with no fitted constant, on the binding and kinetic energies of Hartree–Fock orbitals from PySCF 2.15.1. Those are in def2-TZVP. The level with the largest share (96%) of the orbital that ωB97X-D3(BJ)'s ion lacks is moved to ωB97M-V's vertical ionisation energy, as is any that lies above that, and the others keep Hartree–Fock's energies, which are often too deep. The rates depend strongly on those levels, so they're rougher than the peak. It's the total over all the ions that a collision gives, but leaves out excitation followed by autoionisation. Orbitals of like energies are listed together. Atoms beyond Ne have that basis uncontracted, and SBKJC core potentials, after Huo and Kim (Chem. Phys. Lett. 319, 576). Ionisation from those cores is left out.", "on_G₀W₀'s_levels": "The same sum, on ωB97X-D3(BJ)'s orbitals in that basis, with their binding energies from PySCF's G₀W₀ (density-fitted, by analytic continuation), and with no level moved. Each estimates a band of the photoelectron spectrum, without spin–orbit coupling, though beyond about 20 eV a real band often breaks up into satellites. Levels that DFT puts deeper than 40 eV only keep DFT's energies, and are marked so. A level's make-up is Löwdin's, in the free atoms' orbitals.", "dipole_and_polarisability": "ωB97M-V without its VV10 term, in PySCF, with all electrons in x2c-TZVPPall and diffuse functions. The polarisability is the electronic part alone, from the dipole in small static fields."}, "checks_against_measurements": ["On 13 measured peak cross sections of main-group molecules (etchants, CO2 and halides of Si, Ga, Ge and Sn), BEB on Hartree–Fock's levels is off by a mean of 1.54 Å² (20.6%), and it misses the limits that were set beforehand (20% in values, 50% in their differences, and 85% of those with the right sign). Its mean signed error is -9.8%, and its largest is 3.71 Å². Its differences between related molecules are 38% off, and 10 of the 11 that are clearly not zero have the right sign. On those 13, BEB on G₀W₀'s levels is off by 22.7%, and misses the limits too. On 7 more (alcohols, oxides of nitrogen and C2H2), which are too few to judge, the two are off by 12.5% and 20.6%, or 16.1% and 19.5% with a rough value for SiMe4.", "The rates, and the cross sections away from the peak, aren't checked.", "On 240 measured photoelectron bands up to 20 eV, of 50 small closed-shell molecules with no metal (matched in order), G₀W₀ is off by a mean of 0.24 eV (1.6%) and at most 1.0 eV, which passes the limit of 3% that was set beforehand. On 58 measured first bands of closed shells, many with heavy atoms, G₀W₀ is off by a mean of 0.15 eV (1.3%) and at most 0.5 eV, which passes the limit of 3% that was set beforehand. Radicals' aren't checked.", "On 16 measured polarisabilities (of hydrides, halides, three metallocenes and OsO4), ωB97M-V is off by a mean of 0.31 Å³ (3.6%), which passes the limit of 6% that was set beforehand, as do its trends. It had no case like this one, so this counts as unchecked."], "vertical_ionisation_energy_eV": {"ωB97M-V": 11.69, "PBE0-D3(BJ)": 11.33, "r²SCAN-D4": 10.89, "B2GP-PLYP-D3(BJ)": 11.74, "CCSD(T)": 11.9}, "Hartree–Fock_orbitals_[binding_eV,kinetic_eV,electrons]": [[13.2, 49.4, 2, "moved to the ionisation energy"], [15.0, 87.5, 4], [15.3, 61.2, 2], [15.4, 71.0, 2], [15.5, 82.8, 2], [15.8, 55.3, 4], [15.8, 69.7, 4], [16.1, 74.7, 2], [16.4, 36.9, 2], [17.1, 65.5, 2], [18.0, 35.9, 2], [19.0, 33.4, 2], [20.2, 33.5, 2], [25.1, 39.5, 2], [27.4, 41.2, 2], [28.6, 120.7, 10], [35.1, 47.7, 2], [40.4, 104.0, 6], [98.0, 89.5, 6], [145.1, 59.6, 2], [307.5, 435.9, 4], [425.9, 601.9, 2], [713.2, 1013.4, 6]], "BEB_cross_section_Å²": {"12 eV": 0.0208, "15 eV": 0.235, "20 eV": 2.11, "30 eV": 6.14, "50 eV": 10.7, "70 eV": 12.5, "100 eV": 13.1, "200 eV": 11.7, "500 eV": 7.58, "1000 eV": 4.79}, "its_peak": {"eV": 104, "Å²": 13.1}, "BEB_rate_coefficient_for_Maxwellian_electrons_m³_per_s": {"kT = 2 eV": {"value": 5.6e-17, "with_the_methods'_highest_and_lowest_ionisation_energies": [5.2e-17, 7.6e-17]}, "kT = 3 eV": {"value": 7.7e-16, "with_the_methods'_highest_and_lowest_ionisation_energies": [7.4e-16, 8.9e-16]}, "kT = 5 eV": {"value": 7.8e-15, "with_the_methods'_highest_and_lowest_ionisation_energies": [7.7e-15, 8.4e-15]}, "kT = 10 eV": {"value": 5.9e-14, "with_the_methods'_highest_and_lowest_ionisation_energies": [5.8e-14, 6.1e-14]}}, "on_G₀W₀'s_levels": {"G₀W₀_levels_[binding_eV,kinetic_eV,electrons,make-up]": [[12.1, 59.7, 2, "46% N 2p, 25% F 2p"], [13.0, 89.4, 4, "96% F 2p"], [13.3, 84.3, 6, "98% F 2p"], [13.7, 71.7, 2, "79% F 2p"], [14.0, 78.5, 4, "92% F 2p"], [14.9, 34.3, 4, "48% C 2p, 35% H 1s"], [15.5, 60.7, 2, "59% F 2p"], [15.6, 29.1, 2, "60% C 2p, 36% H 1s"], [16.9, 37.0, 2, "45% C 2p, 32% N 2p"], [17.7, 32.4, 2, "40% C 2p, 27% N 2p"], [18.7, 34.5, 2, "37% N 2p, 31% C 2p"], [22.8, 41.8, 2, "35% H 1s, 27% C 2s"], [24.6, 74.9, 2, "41% In 4d, 28% C 2s"], [25.2, 89.1, 2, "62% In 4d"], [25.2, 118.2, 8, "94% In 4d"], [30.5, 48.5, 2, "49% N 2s"], [34.5, 104.7, 6, "90% F 2s"], [85.5, 89.7, 6, "100% In 4p", "DFT's"], [128.6, 60.4, 2, "100% In 4s", "DFT's"], [281.5, 435.5, 4, "99% C 1s", "DFT's"], [394.7, 601.4, 2, "100% N 1s", "DFT's"], [671.8, 1012.9, 6, "100% F 1s", "DFT's"]], "BEB_cross_section_Å²": {"15 eV": 0.616, "20 eV": 3.34, "30 eV": 8.08, "50 eV": 13.1, "70 eV": 14.9, "100 eV": 15.4, "200 eV": 13.5, "500 eV": 8.65, "1000 eV": 5.44}, "its_peak": {"eV": 98, "Å²": 15.4}, "BEB_rate_coefficient_for_Maxwellian_electrons_m³_per_s": {"kT = 2 eV": 9.6e-17, "kT = 3 eV": 1.2e-15, "kT = 5 eV": 1.2e-14, "kT = 10 eV": 7.8e-14}, "agreement": "Its first level, at 12.06 eV, is 3% above ωB97M-V's vertical ionisation energy. Its peak is 18% above that on Hartree–Fock's levels, and its rate at kT = 3 eV is 62% above theirs."}, "in_ωB97M-V": {"dipole_moment_D": 6.49, "mean_polarisability_Å³": 9.71}, "atoms_in_ωB97X-D3(BJ)_Å": "In 0.000 0.000 0.000; F 1.677 0.978 -0.249; F -0.680 -0.149 1.825; F -1.272 0.011 -1.483; C 1.825 -2.284 0.854; N 0.866 -2.039 -0.244; C 1.482 -2.137 -1.584; H 2.604 -1.509 0.816; H 2.295 -3.277 0.759; H 1.299 -2.209 1.815; H 0.108 -2.714 -0.178; H 0.711 -1.967 -2.348; H 1.949 -3.124 -1.737; H 2.248 -1.354 -1.674", "run_times": ["ωB97X-D3(BJ) relaxations of a neutral species, with its vibrations, and its single points in four functionals and with spin–orbit coupling, and its ions at that structure, its Hartree–Fock orbitals and its dipole in small fields, in PySCF (14 atoms): 616 s on 8 vCPUs (AMD EPYC).", "ωB97X-D3(BJ) single points of a neutral and its cation, with the neutral's Hartree–Fock orbitals and G0W0 levels, in PySCF (14 atoms): 150 s on 8 vCPUs (AMD EPYC)."]}